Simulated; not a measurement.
{"formula": "Y3IrAl3SnGe", "space_group": "P-6", "property": "plasma frequency and Fermi velocity", "method": {"name": "r²SCAN", "program": "The DFT code and BoltzTraP2 26.3.1", "known_error": "In our tests on 28 metals, its plasma frequencies missed the measured ones by 13% in the median and were mostly too high, most of all in the magnets Fe and FeSn, at 1.7 and 2.6 times the measured."}, "notes": ["BoltzTraP2 interpolated the bands from 144 irreducible k-points. The sums over the Fermi surface are at 300 K, without spin–orbit coupling. The plasma frequency is Drude's, unscreened. All electrons are taken to have one mean free path λ, which isn't calculated. Correlations that make electrons heavier are left out."], "structure": {"cell": {"a": 7.104, "c": 4.27}, "sites": [["Y", "3j", 0.4113, 0.0106, 0], ["Ir", "1a", 0, 0, 0], ["Al", "3k", 0.2246, 0.2198, 0.5], ["Sn", "1d", "1/3", "2/3", 0.5], ["Ge", "1f", "2/3", "1/3", 0.5]], "relaxed_in": "r²SCAN", "starting_structure": "a calculated one from the Open Quantum Materials Database"}, "values": {"plasma_frequency_eV": 2.86, "rms_fermi_velocity_1e5_m_per_s": 5.18, "resistivity_times_mean_free_path_1e-16_ohm_m2": 32.1, "lowest_plasma_frequency_eV": 2.69, "highest_plasma_frequency_eV": 3.16, "resistivity_times_mean_free_path_along_best_axis_1e-16_ohm_m2": 23.6, "resistivity_times_mean_free_path_along_worst_axis_1e-16_ohm_m2": 39.2}, "ground_state": {"method": "r²SCAN", "program": "dft", "energy_above_hull_meV_per_atom": 33, "magnetic_order": "none"}, "notes_on_the_results": {"notes": ["The plasma frequency is 2.69 eV in the ab plane and 3.16 along c, with a root mean square of 2.86. On their own k-mesh, these sums have 0.24 states per eV and atom at the Fermi level.", "The resistivity times λ is 39.2 × 10⁻¹⁶ Ω m² in the ab plane and 23.6 along c, with a harmonic mean of 32.1."]}, "run_times": {"this_property": ["r²SCAN single point with band energies (9 atoms, 324 k-points, bands at 54 k-points): 42 s on 4 vCPUs (Intel Xeon).", "r²SCAN single point with band energies, 2 runs (9 atoms, 324 k-points): 9 s (bands at 320 k-points) and 11 s (bands at 144 k-points) on 16 vCPUs.", "BoltzTraP2, band interpolation and Boltzmann transport, 2 runs (9 atoms, 5 bands): 3 s (54 irreducible k-points) and 3 s (144 irreducible k-points) on 4 vCPUs (Intel Xeon).", "Together these used 8.5 vCPU-minutes."]}}